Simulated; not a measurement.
{"formula": "RbLiF3", "space_group": "P2_1/c", "property": "relaxed structure and formation energy", "method": {"name": "r²SCAN", "program": "dft", "known_error": "On oxides and halides in our tests, it missed measured formation enthalpies by 0.07 eV per atom and volumes by 1% on average. Its competing phases and elements may have used any of our builds. Put on one zero, their energies agreed within 0.13 meV per atom in nine of ten, but about one magnetic run in fifty ended in another state."}, "notes": ["A learned potential took the relaxation's first steps, and DFT finished it. No distortion of lower symmetry was looked for, except any that an order of spins or orbitals brings, so the crystal may be unstable against one.", "The hull is built from a list of measured and predicted phases of these elements, in the same method. Most of those were relaxed by a learned potential and then loosely by DFT, which in a few left the potential's cell as it was.", "A label such as F1 counts that element's sites, in the structure's order.", "The formation energy is relative to bcc Rb, bcc Li and F₂ molecules.", "Our list of phases has no other structure of this formula, so none was compared.", "The gap of a halide in r²SCAN is typically 25 to 35% too narrow, by our tests."], "values": {"formation_energy_eV_per_atom": -2.424, "energy_above_hull_meV_per_atom": 68, "cohesive_energy_eV_per_atom": 3.42, "band_gap_eV": 1.67, "gap_is_direct": false, "least_direct_gap_eV": 1.68, "density_g_per_cm3": 3.3, "volume_Å3_per_atom": 15.03, "magnetic_order": "none", "dimensions_of_bonding": 3, "is_polar": false, "nearest_neighbours_Å": {"F–F": 1.67, "Li–F": 1.85, "Rb–F": 2.78}, "neighbours": {"Rb": "11 F at 2.78 to 3.38 Å and 2 Li at 3.17 and 3.22 Å [1 more F at 3.55 Å]", "Li": "5 F at 1.85 to 2.06 Å [distorted LiF₅ square pyramid]", "F1": "2 Li at 1.85 and 1.86 Å (175° apart) and 4 Rb at 2.80 to 2.89 Å", "F2": "2 Li at 2.03 and 2.04 Å (147° apart) and 4 Rb at 2.86 to 3.36 Å", "F3": "1 F at 1.67 Å, 1 Li at 2.06 Å and 3 Rb (1 at 2.78, 1 at 2.87 and 1 at 3.38 Å)"}, "shortest_distances_of_other_pairs_Å": {"Li–Li": 3.71, "Rb–Rb": 3.91}, "lowest_mixture_of_other_formulas": [{"formula": "RbF2", "space_group": "I4/mmm", "share_of_atoms": 0.6, "formation_energy_eV_per_atom": -2.038, "structure_is_from": "Alexandria"}, {"formula": "LiF", "space_group": "Fm-3m", "share_of_atoms": 0.4, "formation_energy_eV_per_atom": -3.171, "structure_is_from": "the Materials Project"}], "energy_above_that_mixture_meV_per_atom": 68}, "structure": {"cell": {"a": 7.386, "b": 5.969, "c": 7.811, "beta": 119.2}, "sites": [["Rb", "4e", 0.221, 0.2443, 0.1041], ["Li", "4e", 0.1704, 0.7415, 0.8316], ["F", "4e", 0.0102, 0.0003, 0.7523], ["F", "4e", 0.2598, 0.7337, 0.622], ["F", "4e", 0.4364, 0.5843, 0.0379]], "relaxed_in": "r²SCAN", "before_relaxation": {"source": "a calculated one from the Alexandria database", "space_group": "P2_1/c", "cell": {"a": 7.407, "b": 6.101, "c": 8.021, "beta": 118.82}, "sites": [["Rb", "4e", 0.224, 0.244, 0.1025], ["Li", "4e", 0.1733, 0.7407, 0.8324], ["F", "4e", 0.015, 0.0032, 0.7541], ["F", "4e", 0.2615, 0.7279, 0.6209], ["F", "4e", 0.4359, 0.5889, 0.039]]}}, "notes_on_the_results": {"notes": ["Through its 5 F, Li shares corners with 4 Li (Li–F–Li 147 to 175°). That count leaves out Rb.", "The relaxed crystal is itself among the listed phases, one from Alexandria.", "No moments survive from a start with parallel spins.", "The band gap is indirect, from Γ to a point near k = (0.26, 0, −0.45). The least direct gap lies at Γ. Here k is in the reciprocal axes of the conventional cell."]}, "run_times": {"relaxation_and_ground_state": ["The learned potential PET-MAD, first guess at the structure, which DFT may not use (20 atoms): 11 s on 4 vCPUs (AMD EPYC).", "r²SCAN single point (20 atoms, 36 k-points, spin-polarised): 22 s on 4 vCPUs (Intel Xeon).", "r²SCAN single point (20 atoms, 150 k-points): 8 s on 16 vCPUs (Intel Xeon).", "r²SCAN relaxation (20 atoms, 36 k-points, 7 steps): 10 s on 16 vCPUs (Intel Xeon).", "r²SCAN single point with band energies, 2 runs (20 atoms, 36 k-points): 7 s (bands at 28 k-points) and 12 s (bands at 90 k-points) on 16 vCPUs (Intel Xeon).", "r²SCAN single point with band energies (20 atoms, 36 k-points, bands at 8 k-points): 12 s on 4 vCPUs (Intel Xeon).", "Together these used 13 vCPU-minutes."]}}